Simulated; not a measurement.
{"formula": "Lu3ScO6", "space_group": "R-3", "property": "point defect", "of": {"defect": "Mg on Lu's site"}, "method": {"name": "r²SCAN supercell at one k-point, searched from several starting structures in PBEsol, corrected for its size, and set against HSE06's band edges", "program": "VASP 6.6.1, with our DFT code for the band edges and the permittivity, and pydefect 0.10.1 for the correction", "known_error": "Twenty-four acceptors' levels were 0.26 eV from measured ones on average, and mostly too deep; formation energies were 0.5 eV off for Schottky and Frenkel pairs, nearly all in halides, and a like calculation of neutral oxygen vacancies was 0.8 eV off."}, "notes": ["Charges from +3 to −1 were calculated, in a supercell of 80 atoms whose images lie 10.8 Å apart. There, at one mean-value k-point, away from Γ, VASP relaxed 15 defect structures with PBEsol, and then, with r²SCAN, the best at each charge that the defect held. A relaxation stops, often at its first step in the second functional, once it is predicted to gain under 4 meV more in the first or 8 meV in the second, and that gain is counted. One that runs out of steps may have up to 50 meV left. The size correction (after Kumagai and Oba) uses a static permittivity of 11.4 to 13.1 by axis.", "This Mg has no valence electron left to give once the defect's charge is −1, so at +1 the further holes are on the host's atoms. Only the nearest neighbours are listed, so longer bonds may be left out.", "The remaining notes are on the crystal's structure and ground state.", "The gap in r²SCAN is typically 20 to 30% too narrow, by our tests."], "caution": "Some of these results are doubtful; see the notes after them.", "structure": {"cell": {"a": 9.266, "c": 10.786}, "sites": [["Lu", "18f", 0.0411, 0.2666, 0.2062], ["Sc", "3a", 0, 0, 0], ["Sc", "3b", 0, 0, 0.5], ["O", "18f", 0.0258, 0.2112, 0.4024], ["O", "18f", 0.0279, 0.1865, 0.8771]], "relaxed_in": "r²SCAN", "starting_structure": "a guess, made by putting other elements into another crystal's structure, and relaxing or resizing it with learned potentials"}, "values": {"stable_charges": null, "transition_levels": null, "formation_energy_with_fermi_level_at_valence_band_top_eV": null, "formation_energy_with_fermi_level_in_mid_gap_eV": null}, "ground_state": {"method": "r²SCAN", "program": "our DFT code", "energy_above_hull_meV_per_atom": 0, "magnetic_order": "none"}, "notes_on_the_results": {"notes": ["The band edges are HSE06's, by our DFT code, 6.0 eV apart. Aligned by the mean electrostatic potential, HSE06's valence-band top lies 0.88 eV below r²SCAN's, and its conduction-band bottom 0.29 eV above r²SCAN's, whose gap is 4.78 eV with the supercell's settings. Unless it is said below, a deep level stays put while those edges move, so its depth changes by that edge's shift.", "The defect's levels aren't settled, since r²SCAN puts Lu's 4f levels so high that they make much of the valence-band top, and would take a hole that belongs elsewhere.", "What follows is what came out all the same, and none of it is settled. As the Fermi level rises through the gap, the defect's charge goes from +1 to 0, then −1. (+1/0) isn't settled: it comes out 0.48 eV above the valence-band top and 5.47 eV below the conduction-band bottom, but would move towards the trapped hole's level by as much as that one is too deep. The crossing (+1/−1) doesn't depend on that, and lies 0.75 eV above the valence-band top. (0/−1) lies 1.01 eV above the valence-band top and 4.94 eV below the conduction-band bottom: its hole traps itself on a single O (one with 2 Lu, 1 Mg and 1 Sc neighbours). That comes from the closed shell's own orbital, counted from the band edge, which avoids the self-interaction that spreads such a carrier. This level moves with that edge, so HSE06's shift is no part of its depth.", "At a charge of −1, it has 6 O at 2.09 to 2.35 Å, where Lu had 6 O at 2.16 to 2.29 Å. At a charge of +1, it has 5 O at 1.96 to 2.20 Å, where Lu had 6 O at 2.16 to 2.29 Å (of which 1 O is now 2.62 Å away), and lies 0.5 Å off the site, and one O atom has moved 1.3 Å off its site, and two O have formed a bond of 1.54 Å. At a charge of 0 the defect has the trapped hole. 64% of its orbital is on one O, with 7% on another O nearby. The first O's bond to Sc, of 2.08 Å, lengthens by 0.13 Å, its 2 bonds to Lu, of 2.13 to 2.25 Å, lengthen by 0.06 Å, and its bond to Mg, of 2.30 Å, lengthens by 0.36 Å. The O moves 0.21 Å relative to those neighbours.", "Formation energy, not settled: 0.22 eV with the Fermi level in mid-gap (1.70 eV at the valence-band top and −2.76 eV at the conduction-band bottom), under the conditions of growth that favour the defect most, with chemical potentials, counted from the elements at 0 K, of −4.85 eV for Mg and −8.00 eV for Lu, in equilibrium with O₂ gas at 1000 K and 1 bar, solid Sc₂O₃ from the Materials Project and solid MgO from the Materials Project. Where the energy is below zero, the defect would form until it had moved the Fermi level.", "At a charge of 0 the defect can capture an electron from the conduction-band bottom, which frees 4.94 eV. Its luminescence isn't settled, since its levels aren't, so these numbers are only for information. The atoms then move, by 2.7 amu^½ Å in mass-weighted distance, and give 0.96 eV to phonons, so the emission peaks at 3.98 eV. Of that relaxation, 0.32 eV is the correction for the cell's size, mostly for the ions' polarisation beyond it. The motion and its forces are only those within the cell. By the forces that set off that motion, the phonons' mean energy is 52 meV, and so the Huang–Rhys factor is 18. That makes the band 0.53 eV wide at half its height in the cold, and 0.60 eV at 300 K. The two states' parabolas cross 4.1 eV up, which is the classical barrier to capture without light. Any error in HSE06's gap passes into these energies."]}, "run_times": {"this_property": ["Our DFT code, r²SCAN single point (20 atoms, 54 k-points): 12 s on 4 vCPUs (AMD EPYC).", "Our DFT code, HSE06 single point (20 atoms, 3×3×3 k-mesh): 44 s on 16 vCPUs (AMD EPYC).", "Our DFT code, r²SCAN single point with band energies (20 atoms, 81 k-points, bands at 4 k-points): 15 s on 4 vCPUs (AMD EPYC).", "Our DFT code, r²SCAN DFPT Γ-point phonons, permittivity and Born charges with their ground state (20 atoms, 54 k-points, further k-points of its own for the field's response): 61 s on 16 vCPUs (AMD EPYC).", "pydefect, finite-size charge corrections, 24 runs: 2 to 4 s each on 4 vCPUs, summing to 56 s.", "Its runs, timed or not, include those on the perfect crystal, and any on an element, but not those behind its hull of competing phases."]}}